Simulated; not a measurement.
{"formula": "BaCaAl4O8", "space_group": "P-31m", "property": "spin–orbit splittings at the band edges", "method": {"name": "r²SCAN with spin–orbit coupling", "program": "dft", "known_error": "In our tests on 11 semiconductors with no atom heavier than tellurium, r²SCAN's split-off energies were typically 5% under the measured ones (in Carrier and Wei, arXiv:cond-mat/0403409), while its gaps are usually too narrow, and its spin splittings have had only one test against measurement (Sakano et al., arXiv:1205.3005)."}, "notes": ["The bands, and so the gap, were made self-consistent with spin–orbit coupling, with no atom moved.", "The crystal has an inversion, which with time reversal keeps every level twofold, so no band's spins are split.", "The remaining notes are on the crystal's structure and ground state.", "The gap in r²SCAN is typically 20 to 30% too narrow, by our tests."], "structure": {"cell": {"a": 5.226, "c": 7.551}, "sites": [["Ba", "1a", 0, 0, 0], ["Ca", "1b", 0, 0, 0.5], ["Al", "4h", "1/3", "2/3", 0.232], ["O", "2c", "1/3", "2/3", 0], ["O", "6k", 0.354, 0, 0.2995]], "relaxed_in": "r²SCAN", "starting_structure": "a calculated one from the Open Quantum Materials Database"}, "values": {"r²SCAN_gap_without_the_coupling_eV": 5.36, "r²SCAN_gap_with_the_coupling_eV": 5.34, "valence_top_at": "Γ", "conduction_bottom_at": "Γ", "valence_spin_splitting_meV": 0, "valence_spin_splitting_coefficient_α_eV_Å": 0, "conduction_spin_splitting_meV": 0, "conduction_spin_splitting_coefficient_α_eV_Å": 0}, "ground_state": {"method": "r²SCAN", "program": "dft", "energy_above_hull_meV_per_atom": 0, "magnetic_order": "none"}, "notes_on_the_results": {"notes": ["Without the coupling, neither edge is a threefold level that lies clear of the other bands, so no split-off energy is given."]}, "run_times": {"this_property": ["r²SCAN+SOC single point with band energies (14 atoms, 48 k-points, with a search for the band edges over many further k-points): 12 s on 16 vCPUs (AMD EPYC)."]}}